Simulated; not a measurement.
{"formula": "La4RuAu3", "space_group": "Pm", "property": "surface energy and work function", "of": {"face": "(1 0 0)", "terminations": ["half a plane of LaAu, with La at 1.61 Å beneath it as cut", "half a plane of LaAu, with Au at 1.25 Å beneath it as cut"]}, "method": {"name": "r²SCAN on a slab", "program": "dft", "known_error": "In our r²SCAN tests, work functions were 0.2 eV too low on average and up to 0.7 (37 faces of 16 crystals), and five elements' mean surface energies within 21% of measurement; compounds' are untested."}, "notes": ["The surface stress is rough: in our test on one face of a metal, it went from 0.8 to 1.9 N/m with the mesh and the thickness.", "The cut leaves half of one plane on each side, and a face that ends in a whole plane can have very different values.", "The cut breaks 14.9 La–Au (3.05 to 3.31 Å), 12.2 La–La (3.87 to 4.02 Å), 2.7 Ru–Au (3.22 Å) and 1.4 La–Ru (3.37 Å) bonds per nm², for the two new faces together.", "The slab's two sides differ, so its energy and stress are their means, and any pair of numbers is in the order of the terminations.", "The slab is bare and stoichiometric. A learned potential (PET-OMat) chose its cut and starting positions, from which r²SCAN relaxed it, with its middle held. A reconstruction may have been missed, and no other thickness was tried.", "The values leave out spin–orbit coupling."], "structure": {"cell": {"a": 5.834, "b": 4.782, "c": 7.696, "beta": 92.89}, "sites": [["La", "1a", 0, 0, 0], ["La", "1a", 0.2498, 0, 0.5225], ["La", "1b", 0.5003, 0.5, 0.8651], ["La", "1b", 0.7194, 0.5, 0.3887], ["Ru", "1a", 0.6366, 0, 0.6453], ["Au", "1a", 0.5164, 0, 0.1508], ["Au", "1b", -0.0076, 0.5, 0.7376], ["Au", "1b", 0.2104, 0.5, 0.2261]], "relaxed_in": "r²SCAN", "starting_structure": "a guess, made by putting other elements into another crystal's structure, and relaxing or resizing it with learned potentials", "slab": {"atoms": 48, "thickness_A": 17.5, "surface_cell": {"a": 4.78, "b": 15.39, "gamma": 90.0}}}, "values": {"mean_surface_energy_J_per_m2": 0.92, "work_function_eV": [2.9, 2.83], "mean_tensile_surface_stress_averaged_over_directions_N_per_m": 0.9, "outer_atoms_move_out_from_slab_middle_A": [{"La": -0.01, "Au": -0.08}, {"La": -0.05, "Au": -0.14}]}, "ground_state": {"method": "r²SCAN", "program": "dft", "energy_above_hull_meV_per_atom": 0, "magnetic_order": "none"}, "notes_on_the_results": {"notes": ["Another cut of this face gives 0.87 J/m², as the mean of its two sides."]}, "run_times": {"this_property": ["The learned potential PET-OMat, first guess at the structure, which DFT may not use (8 atoms): 13 s on 4 vCPUs (AMD EPYC).", "The learned potential PET-OMat, screening and relaxations of candidate slabs, 4 runs (at most 112 atoms): from 30 s (1 face) to 3.0 min (15 faces) on 16 vCPUs (Intel Xeon), summing to 5.2 min.", "r²SCAN relaxation in a fixed cell, 5 runs (cell with vacuum): from 58 s (16 atoms, 56 k-points, 5 steps) to 4.6 min (24 atoms, 35 k-points, 7 steps) on 16 vCPUs (Intel Xeon), summing to 14 min.", "r²SCAN single point, 9 runs: from 27 s (8 atoms, 1,120 k-points) to 5.5 min (24 atoms, 80 k-points, cell with vacuum) on 16 vCPUs, summing to 17 min.", "Together these used 9.9 vCPU-hours.", "These runs were for 5 cuts of its faces together."]}}